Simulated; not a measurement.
{"formula": "Hf6CoIr5", "space_group": "P2/m", "property": "altermagnetism and spin splitting", "method": {"name": "r²SCAN", "program": "dft", "known_error": "Its classing of a given order agreed with a second analysis for all 137 antiferromagnets in our tests, so it is as sure as the calculated order and structure."}, "notes": ["In the calculated order, spins are opposed in all of the Co–Co pairs at 4.73 Å and in none at 6.18 Å. The real crystal's pattern can be another.", "The values leave out spin–orbit coupling.", "The remaining notes are on the crystal's structure and ground state.", "r²SCAN puts the magnetic metals Cr, Fe and Co too low in energy beside many of their compounds, so one that has been made can seem unstable, most of all where that element is among its competing phases.", "r²SCAN can give a metal moments that are too large, or that the real one lacks, and can choose the wrong order."], "structure": {"cell": {"a": 4.729, "b": 6.183, "c": 7.337, "beta": 105.72}, "sites": [["Hf", "2i", 0, 0.2478, 0], ["Hf", "4o", 0.3594, 0.2496, 0.6647], ["Co", "1d", 0.5, 0, 0], ["Ir", "1e", 0.5, 0.5, 0], ["Ir", "2m", 0.12, 0, 0.3188], ["Ir", "2n", 0.1171, 0.5, 0.3205]], "relaxed_in": "r²SCAN", "starting_structure": "a calculated one from the Alexandria database"}, "values": {"is_altermagnet": false, "largest_spin_moment_within_a_sphere_μB": 1.64}, "ground_state": {"method": "r²SCAN", "program": "dft", "energy_above_hull_meV_per_atom": 62, "magnetic_order": "antiferromagnetic"}, "notes_on_the_results": {"notes": ["It isn't an altermagnet, since a translation takes one spin's atoms to the other's, which makes the two spins' bands the same at every k-point. None of the orders that were searched is one."]}}